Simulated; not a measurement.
{"formula": "Y3RhCu3", "space_group": "C2/m", "property": "plasma frequency and Fermi velocity", "method": {"name": "r²SCAN", "program": "The DFT code and BoltzTraP2 26.3.1", "known_error": "In our tests on 28 metals, its plasma frequencies missed the measured ones by 13% in the median and were mostly too high, most of all in the magnets Fe and FeSn, at 1.7 and 2.6 times the measured."}, "notes": ["BoltzTraP2 interpolated the bands from 5096 irreducible k-points. The sums over the Fermi surface are at 300 K, without spin–orbit coupling. The plasma frequency is Drude's, unscreened. All electrons are taken to have one mean free path λ, which isn't calculated. Correlations that make electrons heavier are left out."], "structure": {"cell": {"a": 9.994, "b": 3.93, "c": 15.004, "beta": 106.37}, "sites": [["Y", "4i", 0.0356, 0, 0.39], ["Y", "4i", 0.1068, 0, 0.9232], ["Y", "4i", 0.2458, 0, 0.2381], ["Rh", "4i", 0.2653, 0, 0.6242], ["Cu", "4i", 0.3644, 0, 0.4652], ["Cu", "4i", 0.3992, 0, 0.9241], ["Cu", "4i", 0.4697, 0, 0.7735]], "relaxed_in": "r²SCAN", "starting_structure": "a calculated one from the Alexandria database"}, "values": {"plasma_frequency_eV": 3.16, "rms_fermi_velocity_1e5_m_per_s": 3.51, "resistivity_times_mean_free_path_1e-16_ohm_m2": 18.6, "lowest_plasma_frequency_eV": 2.45, "highest_plasma_frequency_eV": 3.76, "resistivity_times_mean_free_path_along_best_axis_1e-16_ohm_m2": 13.3, "resistivity_times_mean_free_path_along_worst_axis_1e-16_ohm_m2": 28.4}, "ground_state": {"method": "r²SCAN", "program": "dft", "energy_above_hull_meV_per_atom": 62, "magnetic_order": "none"}, "notes_on_the_results": {"notes": ["The plasma frequency is 3.76 eV along b, 3.13 at 8° from the normal to the ab plane and 2.45 at 8° from a, with a root mean square of 3.16. On their own k-mesh, these sums have 0.62 states per eV and atom at the Fermi level.", "The resistivity times λ is 13.3 × 10⁻¹⁶ Ω m² along b, 19.5 at 3° from the normal to the ab plane and 28.4 at 3° from a, with a harmonic mean of 18.6."]}, "run_times": {"this_property": ["r²SCAN single point with band energies, 17 runs (14 atoms, 192 k-points): from 15 s (bands at 238 k-points) to 78 s (bands at 320 k-points) on 16 vCPUs, summing to 14 min.", "BoltzTraP2, band interpolation and Boltzmann transport, 4 runs (14 atoms, 9 bands): from 3 s (82 irreducible k-points) to 14 s (1,796 irreducible k-points) on 4 vCPUs (Intel Xeon), summing to 24 s.", "BoltzTraP2, band interpolation and Boltzmann transport (14 atoms, 9 bands, 5,096 irreducible k-points): 61 s on 32 vCPUs (AMD EPYC).", "Together these used 4.4 vCPU-hours."]}}